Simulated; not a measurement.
{"formula": "AgCu2PSe4", "space_group": "I-42m", "property": "Seebeck coefficient against doping and temperature", "of": {"carriers": "holes"}, "method": {"name": "Boltzmann equation at a constant relaxation time, on r²SCAN's bands with spin–orbit coupling", "program": "The DFT code and BoltzTraP2 26.3.1", "known_error": "In our tests on 18 doped crystals with gaps under 1 eV in r²SCAN, it missed 76 measured coefficients by 24 μV/K in the median, and nine in ten by under 100."}, "notes": ["BoltzTraP2 interpolated the bands from 213 k-points that symmetry leaves distinct, and misses further points near the edges by about 3 meV.", "The undoped values hang on the gap, and the coefficient above all on the assumption that electrons and holes have the same relaxation time. At 300 K they hold only for a perfect crystal, since a real one's defects can outnumber so few carriers. At 300 K the coefficient can be tens of μV/K off, since the sums count no state over 18 kT from the Fermi level.", "Each mass is that of one parabolic band with as many holes and the same conductivity or Seebeck coefficient. Those are of the holes alone, and count the undoped crystal's own among them.", "The values without an axis are for grains of all orientations side by side.", "While one sign of carrier conducts, the coefficient depends on how the relaxation time changes with energy, and not on its length. The second set of values has scattering in proportion to the density of states, which in doped crystals missed measurements by more, nearly always falling short, and sometimes had the wrong sign.", "Doping only moves the Fermi level in the static crystal's bands, which is crude at 10²¹ per cm³. Phonon drag and polarons are left out, and whether the crystal can be so doped or so heated isn't calculated.", "The remaining notes are on the crystal's structure and ground state.", "r²SCAN puts Cu's and Ag's filled d levels too high, so such a compound's gap is typically 0.6 to 1.1 eV too narrow, and can close."], "caution": "Some of these results are doubtful; see the notes after them.", "values": {"net_doping_per_cm3": [1e+18, 1e+19, 1e+20, 1e+21], "seebeck_coefficient_microvolt_per_K": {"300 K": [473, 291, 164, 84], "600 K": [573, 468, 288, 142], "900 K": [-83, 400, 355, 180]}, "seebeck_coefficient_with_scattering_by_density_of_states_microvolt_per_K": {"300 K": [332, 151, 42, 7], "600 K": [-238, 276, 129, 32], "900 K": [-277, -283, 154, 68]}, "seebeck_coefficient_by_axis_microvolt_per_K": {"a": {"300 K": [496, 309, 167, 89], "600 K": [587, 476, 293, 146], "900 K": [-80, 410, 360, 184]}, "c": {"300 K": [440, 264, 160, 76], "600 K": [547, 453, 277, 132], "900 K": [-89, 380, 344, 171]}}, "conductivity_over_relaxation_time_1e18_per_ohm_m_s": {"300 K": [0.054, 0.51, 4.4, 33], "600 K": [0.04, 0.37, 3.5, 28], "900 K": [0.24, 0.33, 2.7, 23]}, "conductivity_over_relaxation_time_by_axis_1e18_per_ohm_m_s": {"a": {"300 K": [0.048, 0.48, 4.4, 33], "600 K": [0.04, 0.37, 3.5, 29], "900 K": [0.24, 0.34, 2.8, 24]}, "c": {"300 K": [0.066, 0.59, 4.3, 32], "600 K": [0.041, 0.37, 3.4, 26], "900 K": [0.25, 0.32, 2.5, 21]}}, "undoped_seebeck_coefficient_microvolt_per_K": {"300 K": -546, "600 K": -270, "900 K": -159}, "undoped_seebeck_coefficient_with_scattering_by_density_of_states_microvolt_per_K": {"300 K": -841, "600 K": -409, "900 K": -262}, "undoped_seebeck_coefficient_by_axis_microvolt_per_K": {"a": {"300 K": -551, "600 K": -259, "900 K": -160}, "c": {"300 K": -538, "600 K": -289, "900 K": -156}}, "undoped_conductivity_over_relaxation_time_1e18_per_ohm_m_s": {"300 K": 5.5e-05, "600 K": 0.027, "900 K": 0.27}, "undoped_conductivity_over_relaxation_time_by_axis_1e18_per_ohm_m_s": {"a": {"300 K": 5e-05, "600 K": 0.025, "900 K": 0.26}, "c": {"300 K": 6.6e-05, "600 K": 0.03, "900 K": 0.27}}, "undoped_carriers_of_each_sign_per_cm3": {"300 K": 180000000000000.0, "600 K": 1.2e+17, "900 K": 2.2e+18}, "fermi_level_below_the_valence_band_top_eV": {"300 K": [-0.06, 0.0, 0.08, 0.21], "600 K": [-0.23, -0.11, 0.02, 0.18], "900 K": [-0.36, -0.25, -0.07, 0.13]}, "conductivity_mass_in_electron_masses": {"300 K": [0.52, 0.55, 0.65, 0.86], "600 K": [0.76, 0.76, 0.81, 1.0], "900 K": [1.0, 1.0, 1.1, 1.2]}, "seebeck_mass_in_electron_masses": {"300 K": [0.85, 0.95, 1.5, 3.0], "600 K": [1.9, 1.9, 2.1, 2.8], "900 K": [2.4, 2.4, 2.5, 2.7]}, "highest_power_factor_over_relaxation_time_1e10_W_per_m_K2_s": {"300 K": 23, "600 K": 56, "900 K": 74}, "doping_at_that_power_factor_per_cm3": {"300 K": 1e+21, "600 K": 1e+21, "900 K": 1e+21}, "seebeck_coefficient_at_that_power_factor_microvolt_per_K": {"300 K": 84, "600 K": 142, "900 K": 180}, "with_a_coefficient_of_at_least_100_microvolt_per_K": {"highest_power_factor_over_relaxation_time_1e10_W_per_m_K2_s": {"300 K": 21}, "doping_at_that_power_factor_per_cm3": {"300 K": 6e+20}, "seebeck_coefficient_at_that_power_factor_microvolt_per_K": {"300 K": 101}}, "gap_of_these_bands_eV": 0.5}, "structure": {"cell": {"a": 5.788, "c": 10.389}, "sites": [["Ag", "2a", 0, 0, 0], ["Cu", "4d", 0, 0.5, 0.25], ["P", "2b", 0, 0, 0.5], ["Se", "8i", 0.2214, 0.2214, 0.3693]], "relaxed_in": "r²SCAN", "starting_structure": "a calculated one from the Alexandria database"}, "ground_state": {"method": "r²SCAN", "program": "dft", "energy_above_hull_meV_per_atom": 0, "magnetic_order": "none"}, "notes_on_the_results": {"notes": ["The undoped crystal's own electrons and holes change the coefficient by 10 μV/K or more up to 10¹⁸ per cm³ at 600 K and up to 10¹⁹ at 900 K, and the second set's often at heavier doping and lower temperature too. Those values, of which some even have their sign reversed, hang on the gap, and on giving electrons and holes the same relaxation time. r²SCAN usually makes a gap too narrow. HSE06 gives these bands a gap of 1.22 eV.", "The bands have a gap of 0.50 eV, against a gap of 0.53 eV without spin–orbit coupling.", "Within 0.3 eV of their top, the valence bands have maxima at Γ (one valley), at Γ (one valley, 0.11 eV lower), at the zone-boundary point k = (0.5, 0.5, 0) (2 valleys, 0.14 eV lower) and at Γ (one valley, 0.22 eV lower). Here k is in the reciprocal axes of the conventional cell. Valleys with a barrier of under 15 meV between them count as one.", "The highest power factor is sought among the dopings of 10¹⁷ to 10²¹ per cm³ that give the coefficient the carriers' own sign, and leave the Fermi level within 0.5 eV of the gap. At 300, 600 and 900 K it is still rising at one of those limits. At 300 K its coefficient is under 100 μV/K in size, so the carriers' own conduction of heat would leave a poor thermoelectric."]}, "run_times": {"this_property": ["r²SCAN+SOC single point with band energies, 4 runs (8 atoms, 5×5×5 k-mesh): from 16 s (bands at 16 k-points) to 49 s (bands at 102 k-points) on 16 vCPUs (AMD EPYC), summing to 2.1 min.", "BoltzTraP2, band interpolation and Boltzmann transport (8 atoms, 12 bands, 213 irreducible k-points): 11 s on 4 vCPUs (AMD EPYC).", "BoltzTraP2, band interpolation and search for valleys (8 atoms, 12 bands, 213 irreducible k-points): 9 s on 4 vCPUs (AMD EPYC).", "Together these used 34 vCPU-minutes."]}}